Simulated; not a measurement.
{"formula": "KGeI2Cl", "space_group": "P2_1/m", "property": "Bader charges", "method": {"name": "r²SCAN+rVV10, with Bader's analysis of the density", "program": "our DFT code", "known_error": "In our tests on over 100 crystals, our DFT code's and VASP's mean charges of an element differed by 0.01 e in the median, and by about 0.3 e at most, in perchlorates, where our DFT code's match a calculation with all the electrons."}, "notes": ["A Bader charge is not an oxidation state: in a salt it's usually smaller, and in an alloy it also counts how the atoms share the space.", "Our own script averages the atoms' charges, and gives any maximum of the density on a bond between two like atoms of a non-metal or metalloid to those atoms.", "The values leave out spin–orbit coupling.", "The remaining notes are on the crystal's structure and ground state.", "The gap of a halide in r²SCAN+rVV10 is typically 25 to 35% too narrow, by our tests."], "values": {"mean_charges_e": {"K": 0.85, "Ge": 0.91, "I": -0.55, "Cl": -0.65}, "mean_basin_volumes_Å3": {"K": 22.8, "Ge": 20.7, "I": 51.4, "Cl": 35.6}}, "structure": {"cell": {"a": 5.657, "b": 8.443, "c": 8.347, "beta": 108.89}, "sites": [["K", "2e", 0.1826, 0.25, 0.3433], ["Ge", "2e", 0.5026, 0.25, 0.9535], ["I", "4f", 0.3472, 0.4974, 0.7128], ["Cl", "2e", 0.9087, 0.25, 0.9544]], "relaxed_in": "r²SCAN+rVV10", "starting_structure": "a calculated one, made by putting other elements into a structure from the Materials Project or the Crystallography Open Database and relaxing it with the learned potential PET-OMat"}, "ground_state": {"method": "r²SCAN+rVV10", "program": "our DFT code", "energy_above_hull_meV_per_atom": 51, "magnetic_order": "none"}, "notes_on_the_results": {"notes": ["The basins leave out 4% of the cell, where the density is under 0.001 electrons per bohr³."]}, "run_times": {"this_property": ["Our DFT code, r²SCAN+rVV10 single point with Bader charges (10 atoms, 120 k-points): 19 s on 16 vCPUs (Intel Xeon)."]}}